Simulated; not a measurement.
{"material": "Os(0001) on Li-ended LiAlO₂(101) (γ-LiAlO₂ structure)", "family": "metal films on oxides and halides", "design": {"metal": "Os(0001)", "substrate": "LiAlO2(101):Li"}, "interface": "Os(0001) on Li-ended LiAlO₂(101) (γ-LiAlO₂ structure)", "metal_structure": "hcp", "model": "A clean film on a clean face, at 0 K. It is strained to a common cell with at least six of its atoms to a layer, and never to a smaller one or a multiple of that, even where the two lattices match, so it usually meets the face at many different sites. The work of adhesion is the work to part them, or twice the metal's surface energy if that is less. The contact angle follows from it by the Young–Dupré equation.", "method": "r²SCAN+rVV10 with PAW at 450 eV, in the DFT code. The learned potential PET-MAD searched for the face's reconstruction and the film's placing, and DFT relaxed the lowest that it found, with the ceramic's lower half held and the film's outer layers rigid. There is no dipole correction. Each material's crystal and surface energy, and an insulator's band edges, were calculated once beforehand, and aren't among this design's timed runs.", "check_against_measurements": {"summary": "The work of adhesion was compared with published wetting, mostly read at second hand (Harding 1970, Ogino 1973, Li 1992, Gladkikh 2015, and others). Nearly all is of liquid drops, whose works were divided by 0.78, the median ratio of the liquids' measured tensions to the calculated surface energies. On 46 pairs, changes were 0.73 J/m² off, against 0.84 for predicting none, but changes of substrate alone were no better than predicting none, and Fe, Co and Ni on silica came out about 1 J/m² too low. So the least change is supported only for a change of metal. A single contact angle, fitted to all pairs, does better, at 0.60. Pairs that reacted in the laboratory were left out, though some are allowed here, such as Ti on MgO. The angle was not scored, and the height and the barrier are unchecked. Three pairs that were found later, on Y₂O₃ and BaTiO₃, were missed by 0.4 to 0.6 J/m², and leave those figures nearly as they are. Only 16 of the listed crystals were compared, so the rest are unchecked, as are films of Sb, Bi and compounds.", "properties": {"work of adhesion": {"bar": "missed, with an error in a change of 0.73 J/m² where at most 0.45 was allowed, and 73% of signs right where 80% were needed", "least_change_taken_as_resolved": "0.8 J/m²"}}, "failed": {"a work of adhesion's change between two substrates": "an error in a change of 0.68 J/m², against a bar of 0.45 and 0.60 for predicting no change"}}, "warnings": ["This face's ending names its highest atoms, or an ionic crystal's highest cation, which needn't make up its whole outer plane."], "work_of_adhesion_J_per_m2": 0.85, "work_to_part_J_per_m2": 0.85, "work_to_part_before_sides_relax_J_per_m2": 1.26, "work_to_part_by_PET_MAD_J_per_m2": 0.59, "given_back_as_sides_relax_J_per_m2": {"film": 0.08, "ceramic": 0.33}, "contact_angle_degrees": 140, "metal_surface_energy_J_per_m2": 3.64, "ceramic_surface_energy_mean_of_both_faces_J_per_m2": 1.73, "first_layer_above_highest_ceramic_atom_angstrom": 2.13, "first_layer_to_nearest_ceramic_atom": {"Os–O": {"least_angstrom": 2.08, "mean_angstrom": 3.16, "film_atoms": 13, "film_atoms_near_the_least": 2, "near_means_within_angstrom": 0.35}, "Os–Al": {"least_angstrom": 3.58, "mean_angstrom": 4.23, "film_atoms": 13, "film_atoms_near_the_least": 4, "near_means_within_angstrom": 0.35}, "Os–Li": {"least_angstrom": 2.56, "mean_angstrom": 2.97, "film_atoms": 13, "film_atoms_near_the_least": 6, "near_means_within_angstrom": 0.35}}, "in_the_top_angstrom_of_a_cell_of_the_bare_face": "2 Li and 2 O", "area_angstrom2": 83.1, "film_principal_strains": [0.0448, -0.0522], "angle_as_laid_between_film_shortest_in_plane_bond_and_face_shortest_repeat_degrees": 12.7, "k_mesh": [3, 3, 1], "electron_barrier_with_HSE06_edges_eV": 3.09, "ceramic_HSE06_gap_on_its_mesh_eV": 6.59, "barrier_range_over_the_middle_atoms_eV": 0.27, "barrier_definition": "The bulk's HSE06 conduction edge, lined up on the electrostatic potential at the slab's middle atoms, less the slab's r²SCAN+rVV10 Fermi level. The range is the span of those atoms' line-ups. That span is between single sites of a thin, relaxed slab, and isn't the mean's error. In 173 test designs the innermost atoms alone moved the mean by at most about 0.25 eV.", "bulk_HSE06_and_r2SCAN_edges_seconds_on_16_CPUs": 29, "crystals": ["LiAlO₂ is indexed in P41212, with a = 5.143 Å, c = 6.233 Å, as DFT relaxed it. It started from the Crystallography Open Database's entry 4002659, which PET-MAD relaxed first."], "structure_relaxed_by_PET_MAD": {"cell_angstrom": [[-8.081, 5.143, 0.0], [-8.081, -5.143, 0.0], [0.0, 0.0, 30.96]], "elements": ["O", "O", "Al", "Al", "O", "O", "O", "O", "Al", "Al", "Al", "Al", "O", "O", "O", "O", "Al", "Al", "O", "O", "Li", "Li", "O", "O", "Li", "Li", "Li", "Li", "O", "O", "Li", "Li", "O", "O", "Al", "Al", "O", "O", "O", "O", "Al", "Al", "Al", "Al", "O", "O", "O", "O", "Al", "Al", "O", "O", "Li", "Li", "O", "O", "Li", "Li", "Li", "Li", "O", "O", "Li", "Li", "O", "O", "Al", "Al", "O", "O", "O", "O", "Al", "Al", "Al", "Al", "O", "O", "O", "O", "Al", "Al", "O", "O", "Li", "Li", "O", "O", "Li", "Li", "Li", "Li", "O", "O", "Li", "Li", "Os", "Os", "Os", "Os", "Os", "Os", "Os", "Os", "Os", "Os", "Os", "Os", "Os", "Os", "Os", "Os", "Os", "Os", "Os", "Os", "Os", "Os", "Os", "Os", "Os", "Os", "Os", "Os", "Os", "Os", "Os", "Os", "Os", "Os", "Os", "Os", "Os", "Os", "Os", "Os", "Os", "Os", "Os", "Os", "Os", "Os", "Os", "Os", "Os", "Os", "Os", "Os"], "positions_angstrom": [[-4.962, 1.299, 5.5], [-13.043, 1.299, 5.5], [-6.441, 0.74, 6.029], [-14.522, 0.74, 6.029], [-7.016, 4.312, 5.919], [-7.016, -0.831, 5.919], [-2.26, 0.896, 6.5], [-10.341, 0.896, 6.5], [-10.308, -0.763, 6.811], [-2.227, -0.763, 6.811], [-3.824, 1.706, 6.714], [-11.905, 1.706, 6.714], [-11.701, -1.706, 6.876], [-3.62, -1.706, 6.876], [-7.287, 1.692, 7.191], [-7.287, -3.451, 7.191], [-7.358, 3.442, 7.348], [-7.358, -1.701, 7.348], [-9.054, -1.447, 7.739], [-9.054, 3.696, 7.739], [-9.127, -3.544, 7.747], [-9.127, 1.598, 7.747], [-4.386, 1.087, 8.312], [-12.467, 1.087, 8.312], [-12.678, -0.965, 8.351], [-4.598, -0.965, 8.351], [-6.155, 1.641, 8.861], [-6.155, -3.502, 8.861], [-6.369, 3.68, 8.8], [-6.369, -1.463, 8.8], [-9.802, -1.612, 9.482], [-9.802, 3.531, 9.482], [-9.837, -3.651, 9.534], [-9.837, 1.491, 9.534], [-3.392, 0.911, 9.764], [-11.473, 0.911, 9.764], [-11.474, -0.849, 9.971], [-3.394, -0.849, 9.971], [-7.113, 0.866, 10.343], [-7.113, -4.277, 10.343], [-6.919, 4.253, 10.374], [-6.919, -0.89, 10.374], [-8.608, -3.472, 10.778], [-8.608, 1.671, 10.778], [-8.402, -1.718, 10.824], [-8.402, 3.424, 10.824], [-4.084, 1.718, 11.161], [-12.164, 1.718, 11.161], [-12.158, -1.671, 11.372], [-4.077, -1.671, 11.372], [-13.781, -1.067, 11.646], [-5.702, -1.067, 11.646], [-5.738, 0.985, 11.813], [-13.819, 0.966, 11.765], [-9.166, -4.067, 12.342], [-9.148, 1.096, 12.357], [-9.296, -0.964, 12.375], [-9.33, 4.169, 12.37], [-2.883, 1.592, 12.796], [-10.954, 1.606, 12.802], [-11.118, -1.503, 12.792], [-3.075, -1.5, 12.804], [-6.482, 3.607, 13.371], [-6.495, -1.609, 13.32], [-6.503, 1.595, 13.475], [-6.521, -3.633, 13.399], [-8.136, -4.241, 13.767], [-8.108, 0.938, 13.778], [-8.085, -0.822, 14.01], [-8.164, 4.291, 14.023], [-3.833, 0.857, 14.328], [-11.856, 0.848, 14.35], [-11.583, -0.91, 14.37], [-3.646, -0.91, 14.356], [-5.286, 1.728, 14.762], [-13.395, 1.623, 14.686], [-13.087, -1.669, 14.909], [-5.118, -1.749, 14.861], [-8.816, -3.429, 15.192], [-8.804, 1.718, 15.222], [-8.724, -1.674, 15.448], [-8.931, 3.488, 15.419], [-10.338, -1.016, 15.6], [-2.45, -1.044, 15.591], [-2.43, 0.922, 15.839], [-10.451, 0.92, 15.858], [-5.982, 1.174, 16.252], [-14.112, 0.991, 16.129], [-13.227, -0.519, 16.51], [-5.663, -0.565, 16.34], [-6.676, 2.739, 16.81], [-6.25, -2.567, 16.826], [-8.043, 3.993, 16.843], [-7.514, -1.25, 16.708], [-7.792, -4.491, 16.53], [-7.75, 0.618, 16.548], [-7.238, -1.245, 18.88], [-9.713, -0.411, 19.009], [-11.547, -2.456, 18.992], [-13.412, -4.383, 18.95], [-12.159, 0.368, 19.028], [-13.967, -1.596, 19.092], [-15.91, -3.591, 19.063], [-14.637, 1.115, 19.008], [-16.502, -0.915, 18.886], [-18.402, -2.861, 18.998], [-17.149, 1.936, 18.989], [-18.998, -0.02, 18.979], [-12.762, 3.135, 19.01], [-14.89, -4.87, 21.083], [-9.31, 1.096, 21.128], [-11.17, -0.886, 21.115], [-13.029, -2.887, 21.121], [-11.789, 1.901, 21.13], [-13.652, -0.059, 21.153], [-15.53, -2.034, 21.122], [-14.287, 2.699, 21.077], [-16.142, 0.681, 21.076], [-18.002, -1.267, 21.08], [-8.674, -1.659, 21.083], [-10.535, -3.649, 21.097], [-20.492, -0.452, 21.08], [-7.216, -1.26, 23.304], [-9.702, -0.469, 23.304], [-11.567, -2.447, 23.304], [-13.432, -4.425, 23.304], [-12.188, 0.322, 23.304], [-14.053, -1.656, 23.304], [-15.918, -3.634, 23.304], [-14.675, 1.113, 23.304], [-16.54, -0.864, 23.304], [-18.404, -2.842, 23.304], [-17.161, 1.905, 23.304], [-19.026, -0.073, 23.304], [-12.81, 3.091, 23.304], [-14.882, -4.82, 25.46], [-9.288, 1.114, 25.46], [-11.152, -0.864, 25.46], [-13.017, -2.842, 25.46], [-11.774, 1.905, 25.46], [-13.639, -0.073, 25.46], [-15.504, -2.051, 25.46], [-14.26, 2.696, 25.46], [-16.125, 0.718, 25.46], [-17.99, -1.26, 25.46], [-8.666, -1.656, 25.46], [-10.531, -3.634, 25.46], [-20.476, -0.469, 25.46]]}, "structure_relaxed_by_DFT": {"cell_angstrom": [[-8.081, 5.143, 0.0], [-8.081, -5.143, 0.0], [0.0, 0.0, 30.96]], "elements": ["O", "O", "Al", "Al", "O", "O", "O", "O", "Al", "Al", "Al", "Al", "O", "O", "O", "O", "Al", "Al", "O", "O", "Li", "Li", "O", "O", "Li", "Li", "Li", "Li", "O", "O", "Li", "Li", "O", "O", "Al", "Al", "O", "O", "O", "O", "Al", "Al", "Al", "Al", "O", "O", "O", "O", "Al", "Al", "O", "O", "Li", "Li", "O", "O", "Li", "Li", "Li", "Li", "O", "O", "Li", "Li", "O", "O", "Al", "Al", "O", "O", "O", "O", "Al", "Al", "Al", "Al", "O", "O", "O", "O", "Al", "Al", "O", "O", "Li", "Li", "O", "O", "Li", "Li", "Li", "Li", "O", "O", "Li", "Li", "Os", "Os", "Os", "Os", "Os", "Os", "Os", "Os", "Os", "Os", "Os", "Os", "Os", "Os", "Os", "Os", "Os", "Os", "Os", "Os", "Os", "Os", "Os", "Os", "Os", "Os", "Os", "Os", "Os", "Os", "Os", "Os", "Os", "Os", "Os", "Os", "Os", "Os", "Os", "Os", "Os", "Os", "Os", "Os", "Os", "Os", "Os", "Os", "Os", "Os", "Os", "Os"], "positions_angstrom": [[-4.962, 1.299, 5.5], [-13.043, 1.299, 5.5], [-6.441, 0.74, 6.029], [-14.522, 0.74, 6.029], [-7.016, 4.312, 5.919], [-7.016, -0.831, 5.919], [-2.26, 0.896, 6.5], [-10.341, 0.896, 6.5], [-10.308, -0.763, 6.811], [-2.227, -0.763, 6.811], [-3.824, 1.706, 6.714], [-11.905, 1.706, 6.714], [-11.701, -1.706, 6.876], [-3.62, -1.706, 6.876], [-7.287, 1.692, 7.191], [-7.287, -3.451, 7.191], [-7.358, 3.442, 7.348], [-7.358, -1.701, 7.348], [-9.054, -1.447, 7.739], [-9.054, 3.696, 7.739], [-9.127, -3.544, 7.747], [-9.127, 1.598, 7.747], [-4.386, 1.087, 8.312], [-12.467, 1.087, 8.312], [-12.678, -0.965, 8.351], [-4.598, -0.965, 8.351], [-6.155, 1.641, 8.861], [-6.155, -3.502, 8.861], [-6.369, 3.68, 8.8], [-6.369, -1.463, 8.8], [-9.802, -1.612, 9.482], [-9.802, 3.531, 9.482], [-9.837, -3.651, 9.534], [-9.837, 1.491, 9.534], [-3.392, 0.911, 9.764], [-11.473, 0.911, 9.764], [-11.474, -0.849, 9.971], [-3.394, -0.849, 9.971], [-7.113, 0.866, 10.343], [-7.113, -4.277, 10.343], [-6.919, 4.253, 10.374], [-6.919, -0.89, 10.374], [-8.608, -3.472, 10.778], [-8.608, 1.671, 10.778], [-8.402, -1.718, 10.824], [-8.402, 3.424, 10.824], [-4.084, 1.718, 11.161], [-12.164, 1.718, 11.161], [-12.158, -1.671, 11.372], [-4.077, -1.671, 11.372], [-13.781, -1.066, 11.644], [-5.702, -1.066, 11.645], [-5.734, 0.98, 11.817], [-13.816, 0.963, 11.766], [-9.176, -4.078, 12.331], [-9.156, 1.087, 12.349], [-9.3, -0.968, 12.374], [-9.34, 4.164, 12.366], [-2.889, 1.585, 12.792], [-10.96, 1.602, 12.802], [-11.115, -1.511, 12.788], [-3.077, -1.513, 12.805], [-6.486, 3.59, 13.362], [-6.501, -1.622, 13.313], [-6.504, 1.584, 13.478], [-6.528, -3.641, 13.397], [-8.144, -4.246, 13.751], [-8.113, 0.933, 13.766], [-8.087, -0.826, 14.0], [-8.167, 4.286, 14.014], [-3.842, 0.84, 14.315], [-11.872, 0.839, 14.343], [-11.588, -0.917, 14.363], [-3.658, -0.927, 14.355], [-5.284, 1.715, 14.764], [-13.41, 1.608, 14.69], [-13.096, -1.68, 14.89], [-5.138, -1.764, 14.853], [-8.825, -3.431, 15.169], [-8.802, 1.719, 15.202], [-8.741, -1.678, 15.429], [-8.945, 3.482, 15.401], [-10.345, -1.01, 15.591], [-2.461, -1.06, 15.585], [-2.434, 0.911, 15.795], [-10.471, 0.941, 15.837], [-5.967, 1.168, 16.27], [-14.12, 0.983, 16.149], [-13.194, -0.53, 16.473], [-5.699, -0.581, 16.281], [-6.665, 2.782, 16.727], [-6.24, -2.546, 16.787], [-8.071, 4.004, 16.829], [-7.542, -1.252, 16.698], [-7.815, -4.482, 16.484], [-7.765, 0.624, 16.519], [-7.254, -1.246, 18.855], [-9.709, -0.393, 18.983], [-11.54, -2.425, 18.964], [-13.424, -4.359, 18.904], [-12.169, 0.347, 18.986], [-13.983, -1.605, 19.051], [-15.925, -3.587, 19.03], [-14.637, 1.12, 18.971], [-16.508, -0.905, 18.866], [-18.415, -2.858, 18.971], [-17.165, 1.914, 18.956], [-19.014, -0.042, 18.944], [-12.763, 3.14, 18.972], [-14.894, -4.836, 21.042], [-9.301, 1.111, 21.079], [-11.167, -0.864, 21.054], [-13.034, -2.86, 21.061], [-11.793, 1.914, 21.073], [-13.654, -0.064, 21.099], [-15.528, -2.039, 21.085], [-14.275, 2.71, 21.036], [-16.141, 0.716, 21.038], [-18.003, -1.244, 21.042], [-8.676, -1.66, 21.046], [-10.532, -3.646, 21.047], [-20.496, -0.454, 21.03], [-7.206, -1.242, 23.21], [-9.692, -0.451, 23.21], [-11.557, -2.429, 23.21], [-13.422, -4.407, 23.21], [-12.179, 0.34, 23.21], [-14.044, -1.638, 23.21], [-15.908, -3.616, 23.21], [-14.665, 1.131, 23.21], [-16.53, -0.847, 23.21], [-18.395, -2.825, 23.21], [-17.151, 1.922, 23.21], [-19.016, -0.056, 23.21], [-12.8, 3.109, 23.21], [-14.872, -4.802, 25.366], [-9.278, 1.131, 25.366], [-11.143, -0.847, 25.366], [-13.008, -2.825, 25.366], [-11.764, 1.922, 25.366], [-13.629, -0.055, 25.366], [-15.494, -2.033, 25.366], [-14.251, 2.714, 25.366], [-16.115, 0.736, 25.366], [-17.98, -1.242, 25.366], [-8.656, -1.638, 25.366], [-10.521, -3.616, 25.366], [-20.467, -0.451, 25.366]]}, "run_times": ["search of a film's placings with PET-MAD (148 atoms): 190 s on 16 vCPUs (AMD EPYC).", "r²SCAN+rVV10 relaxation of a slab, 5 runs (52 to 148 atoms): 101 to 509 s each on 16 vCPUs (AMD EPYC, Intel Xeon).", "r²SCAN+rVV10 levels of a slab (148 atoms): 95 s on 16 vCPUs (AMD EPYC)."]}